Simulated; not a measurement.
{"formula": "Ba2Ca3Sn4", "space_group": "P2_1/c", "property": "electric field gradients and quadrupole couplings", "method": {"name": "r²SCAN", "program": "dft", "known_error": "In our tests on 74 crystals, 83 quadrupole couplings of various elements lay typically 10% from the measured ones, and within 25% four times in five, though small ones can be far off."}, "notes": ["The gradients are for atoms at rest. Vzz is the tensor's principal value of largest size. A coupling is the size of eQVzz/h, for the isotope's tabulated quadrupole moment Q (Stone, IAEA, INDC(NDS)-0833, 2021). A site's number counts its element's sites in the structure's order.", "Spin–orbit coupling is left out, which can move the gradients at and beside Sn. In our tests it moved some heavy elements' by next to nothing, and Bi's in Bi₂Se₃ by over half."], "caution": "Some of these results are doubtful; see the notes after them.", "structure": {"cell": {"a": 8.877, "b": 8.799, "c": 8.435, "beta": 107.73}, "sites": [["Ba", "4e", 0.3063, 0.1724, 0.4289], ["Ca", "2a", 0, 0, 0], ["Ca", "4e", 0.2501, 0.6776, 0.2511], ["Sn", "4e", 0.0028, 0.6187, 0.8802], ["Sn", "4e", 0.4218, 0.5342, 0.6245]], "relaxed_in": "r²SCAN", "starting_structure": "a calculated one from the Alexandria database"}, "values": {"sites": {"Ba": {"Vzz_1e21_V_per_m2": 8.05, "asymmetry": 0.73, "Vzz_axis": "towards a neighbouring Sn", "isotope": "137Ba", "quadrupole_coupling_size_MHz": 46.0, "highest_NQR_line_MHz": 24.9}, "Ca1": {"Vzz_1e21_V_per_m2": -1.11, "asymmetry": 0.55, "isotope": "43Ca", "quadrupole_coupling_size_MHz": 1.1, "highest_NQR_line_MHz": 0.227}, "Ca2": {"Vzz_1e21_V_per_m2": -1.19, "asymmetry": 0.14, "isotope": "43Ca", "quadrupole_coupling_size_MHz": 1.17, "highest_NQR_line_MHz": 0.25}, "Sn1": {"Vzz_1e21_V_per_m2": 12.4, "asymmetry": 0.83}, "Sn2": {"Vzz_1e21_V_per_m2": 9.21, "asymmetry": 0.72}}}, "ground_state": {"method": "r²SCAN", "program": "dft", "energy_above_hull_meV_per_atom": 16, "magnetic_order": "none"}, "notes_on_the_results": {"notes": ["At Ca1, Ca2, Sn1 and Sn2, a coarser mesh of k-points may change the gradient by up to a quarter, or by 0.04 × 10²¹ V/m² where it is small.", "Where the asymmetry is near 1, Vzz's sign and axis say little."]}, "run_times": {"this_property": ["r²SCAN single point with electric field gradients, 2 runs (18 atoms): 22 s (144 k-points) and 55 s (336 k-points) on 16 vCPUs (AMD EPYC)."]}}